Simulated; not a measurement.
{"formula": "EuTaO4", "space_group": "P2/c", "property": "relaxed structure and formation energy", "method": {"name": "r²SCAN", "program": "our DFT code", "known_error": "On oxides and halides in our tests, it missed measured formation enthalpies by 0.07 eV per atom and volumes by 1% on average. Its competing phases and elements may have used any of our builds. Put on one zero, their energies agreed within 0.13 meV per atom in nine of ten, but about one magnetic run in fifty ended in another state."}, "notes": ["A learned potential took the relaxation's first steps, and DFT finished it. No distortion of lower symmetry was looked for, except any that an order of spins or orbitals brings, so the crystal may be unstable against one.", "The values with spin–orbit coupling rest on a further run, with no atom moved and the spins started along c. All the others leave it out. In our tests on six compounds, our DFT code and VASP differed by 0.01 eV per atom on average in the coupling's effect on the formation energy.", "The hull is built from a list of measured and predicted phases of these elements, in the same method. Most of those were relaxed by a learned potential and then loosely by DFT, which in a few left the potential's cell as it was.", "In our tests the cohesive energies of 22 transition metals missed by 0.4 eV per atom on average, and a compound carries its elements' errors in proportion.", "A label such as O1 counts that element's sites, in the structure's order.", "The formation energy is relative to distorted bcc Eu (antiferromagnetic in r²SCAN), bcc Ta and O₂ molecules.", "r²SCAN puts Eu's filled 4f levels too high, which narrows the gap of a compound of divalent Eu or closes it, and its volume can be 5% too small. It also binds trivalent Eu too weakly, by about 0.6 eV for each Eu atom beyond its usual error, in our test against measurement.", "Beside the open 4f shell of trivalent Ce, Eu or Yb, the gap in r²SCAN usually opens at the 4f levels, and was 4 to 8 times too narrow in our tests on five oxides.", "With spin–orbit coupling a gap in r²SCAN is usually too narrow, so it needn't be nearer the real one than the gap without.", "r²SCAN can choose the wrong magnetic order, or give one to a crystal that really has none."], "caution": "Some of these results are doubtful; see the notes after them.", "structure": {"cell": {"a": 5.193, "b": 5.51, "c": 5.362, "beta": 96.54}, "sites": [["Eu", "2e", 0, 0.2358, 0.25], ["Ta", "2f", 0.5, 0.6925, 0.25], ["O", "4g", 0.2563, 0.0855, 0.6035], ["O", "4g", 0.2722, 0.4391, 0.9913]], "relaxed_in": "r²SCAN", "before_relaxation": {"source": "a calculated one from the Materials Project", "space_group": "P2/c", "cell": {"a": 5.208, "b": 5.51, "c": 5.372, "beta": 96.47}, "sites": [["Eu", "2e", 0, 0.2361, 0.25], ["Ta", "2f", 0.5, 0.6932, 0.25], ["O", "4g", 0.2572, 0.084, 0.6027], ["O", "4g", 0.2724, 0.4401, 0.9908]]}}, "values": {"formation_energy_eV_per_atom": -3.255, "energy_above_hull_meV_per_atom": 0, "cohesive_energy_eV_per_atom": 6.84, "band_gap_eV": 0.78, "gap_is_direct": false, "least_direct_gap_eV": 0.84, "density_g_per_cm3": 8.65, "volume_Å3_per_atom": 12.7, "magnetic_order": "antiferromagnetic", "kind_of_order_is_decided_in_this_method": false, "net_moment_μB_per_formula_unit": 0.0, "formation_energy_with_spin_orbit_eV_per_atom": -3.241, "band_gap_with_spin_orbit_eV": 0.51, "dimensions_of_bonding": 3, "is_polar": false, "nearest_neighbours_Å": {"Ta–O": 1.87, "Eu–O": 2.34}, "neighbours": {"Eu": "8 O at 2.34 to 2.54 Å", "Ta": "6 O (2 at 1.87, 2 at 1.99 and 2 at 2.21 Å)", "O1": "1 Ta at 1.87 Å and 2 Eu at 2.34 and 2.40 Å", "O2": "2 Ta at 1.99 and 2.21 Å and 2 Eu at 2.37 and 2.54 Å"}, "shortest_distances_of_other_pairs_Å": {"Ta–Ta": 3.42, "Eu–Ta": 3.54, "Eu–Eu": 3.73}, "lowest_mixture_of_other_formulas": [{"formula": "EuTa3O9", "space_group": "P2_1/m", "share_of_atoms": 0.542, "formation_energy_eV_per_atom": -3.174, "structure_is_by_analogy": true}, {"formula": "Eu3TaO7", "space_group": "Cmcm", "share_of_atoms": 0.458, "formation_energy_eV_per_atom": -3.252, "structure_is_by_analogy": true}], "energy_above_that_mixture_meV_per_atom": -45}, "notes_on_the_results": {"notes": ["The lowest orders that were compared lie within 1 meV per magnetic atom of each other, so in this method the crystal would order only below about 10 K, if at all, unless other pairs of spins couple more strongly.", "Through its 8 O, Eu shares edges with 4 Eu and 4 Ta, and corners with 4 Ta. Through its 6 O, Ta shares edges with 4 Eu and 2 Ta, and corners with 4 Eu.", "Another structure of this formula, one built by analogy with a form of CeTaO₄, in space group P2_1/c, lies 1 meV per atom above the crystal, which counts as a tie, and has nearly the same volume.", "The relaxed crystal is itself among the listed phases, one from the Materials Project, and the Materials Project or the COD lists a sample in its space group.", "Its Eu has a moment of about 6 μB, which marks it as trivalent, or nearly so. The real trivalent ion has no moment in its ground state, since its orbital moment, which is left out here, cancels its spin. r²SCAN also puts its one empty majority-spin 4f level at or just above the Fermi level, which closes any real gap or makes it far too narrow.", "The magnetic order is undecided, since the lowest states are too close to rank with confidence.", "The gap depends on the order: in r²SCAN and on the same k-points, another state, with a net moment of 6.0 μB per formula unit, has a gap that is 0.19 eV narrower.", "The band gap is indirect, from Γ to the zone-boundary point k = (0, 0.5, 0.5). The least direct gap lies at the zone-boundary point k = (0, 0.5, 0). Here k is in the reciprocal axes of the conventional cell."]}, "run_times": {"relaxation_and_ground_state": ["Our DFT code, r²SCAN single point, 6 runs (12 atoms, spin-polarised): from 15 s to 32 s (both of those: 126 k-points, light settings) on 4 vCPUs (AMD EPYC), summing to 1.8 min.", "Our DFT code, r²SCAN single point, 13 runs (spin-polarised): from 11 s (12 atoms, 288 k-points) to 19 s (12 atoms, 240 k-points) on 16 vCPUs (AMD EPYC), summing to 3.1 min.", "Our DFT code, r²SCAN relaxation (12 atoms, 126 k-points, spin-polarised, 7 steps): 16 s on 16 vCPUs (AMD EPYC).", "Our DFT code, r²SCAN single point with band energies, 2 runs (12 atoms, 240 k-points, spin-polarised): 19 s (bands at 34 k-points) and 40 s (bands at 261 k-points) on 16 vCPUs (AMD EPYC).", "Our DFT code, r²SCAN single point with band energies (12 atoms, 90 k-points, bands at 13 k-points, spin-polarised): 34 s on 4 vCPUs (AMD EPYC).", "Our DFT code, r²SCAN+SOC single point with band energies, 2 runs (12 atoms, 90 k-points): 5.3 min (bands at 13 k-points) and 9.5 min (with a search for the band edges over many further k-points) on 16 vCPUs (AMD EPYC).", "Together these used 5.3 vCPU-hours."]}}